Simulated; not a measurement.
{"what": "The least recoil energy that knocks SiH off a surface, as in sputtering and in the ion step of plasma atomic layer etching", "surface": "Si₀.₅Ge₀.₅(100)-(2×1), with one H on each dimer atom, then modified (added O: 4 in the cell, or 3.3 per nm²)", "kick": "It's given to the group SiH, led by its Si, along the outward normal.", "series": "Other records change the material, its ending, the modifier, its coverage, the kicked atoms or the angle.", "method": "Born–Oppenheimer molecular dynamics in plane-wave PAW DFT, with r²SCAN in VASP, a cutoff of 400 eV and no dipole correction. It has a shifted 2×2 mesh, Gaussian smearing of 0.08 eV, whose free energy it follows, and the PAW files Ge, H, O and Si.", "search": "The kicked atoms are given one common velocity, and the rest start still, at 0 K. Velocity Verlet moves them on VASP's forces, with no thermostat and a time step that keeps each move under about 0.1 Å. As bonds stretch, the electrons are solved again from spin-polarised starts, and a lower state is taken. A trial near the threshold then goes back to about where that state became the lower. The energy that it still gains is added to the outward motion of the kicked atoms and their ligands. A trial ends once the leading atom has turned back, or has come clear, with whatever it carries, by 2.5 Å more than the covalent radii's sum and at least 4 Å, or by 0.8 Å less once it's over the whole slab and pulled by under 0.2 eV/Å. One that does neither in 1.6 ps or 700 steps, or that nears the slab's next image, counts as not leaving. One that is clear counts as leaving if it has energy to spare. That is its kinetic energy along the normal, less the binding that remains and the numerical drift of the total energy, of which a hot molecule, or one with atoms that weren't kicked, is charged only its rise's share. The binding comes from the slab and the fragment calculated apart, each neutral and as it stands. Kicks are tried until one that takes it off and one that doesn't lie within 6%. That assumes that a stronger kick never does less, which can fail where the atom runs into others or can take them with it. Where that seemed likely, a weaker kick was tried too.", "limits": "This is one site and one direction, and counts only the first flight. What leaves is taken to be neutral, and the electrons stay in their lowest state that was found. Their total spin is free to change, which a real flight may be too quick for, and would then cost more. There are no vibrations, which would spread the threshold, and no spin–orbit coupling, which would lower it for a heavy open-shell atom. It isn't the ion energy at which sputtering begins, since an ion passes on only part of its energy, and that has to be turned outwards.", "check_against_measurements": "Three thresholds in r²SCAN were checked against electron-beam damage. A threshold's largest part is the energy to free an atom, which was checked by 24 elements' cohesive energies, without zero-point or spin–orbit terms. In r²SCAN those are a mean of 0.36 eV (6%) off, and the differences between elements 0.51 eV (25%), of which 94% have the right sign. The three thresholds meet the marks that were set beforehand, and those differences miss theirs, of 20%. Neither check has a surface of this sort, so it's unchecked.", "slab": "Ge₂₈H₂₄O₄Si₂₈, over 122 Å². The slab was cut from the bulk crystal, with 7 atomic layers and an H-capped back. The lowest 2 layers and their H are held. Of the surface before its modification: The alloy is one random arrangement, with each layer half Ge and every dimer Si–Ge, whereas Ge gathers at a real face. The modified layer is the lowest, in r²SCAN+rVV10 in our DFT code, of those that learned potentials proposed after 4,592 trial structures. A plasma leaves a layer that is less ordered, and often thicker. Its lattice is r²SCAN+rVV10's, from our DFT code. Its free atoms were relaxed in r²SCAN in VASP, to a largest force of 0.03 eV/Å.", "threshold_in_r²SCAN": {"eV": 15.2, "between_eV": [14.77, 15.58], "found": "as the middle of those two kicks, to within 2.7%", "the_Si_leaves_just_above_it_as": "SiH", "ratio_to_the_frozen_removal_energy": 1.39}, "the_kicked_atoms": {"about": "In r²SCAN, before the kick. Bonds are judged by distance, up to 1.25 times the covalent radii's sum, but none is counted between a compound's cations, and only one for an H on a non-metal. Bader's charges scatter by about 0.1 e between like atoms, and divide a bond between the host's own atoms unreliably.", "kicked_mass_Da": 29.1, "depth_of_the_Si_under_the_highest_atom_Å": 1.36, "bonds_to_the_rest_Å": {"Si–Ge": [2.44], "Si–O": [1.62, 1.64]}, "bonds_within_the_group_Å": {"Si–H": [1.48]}, "Bader_charges_e": {"the_kicked_Si": 2.39, "the_whole_group": 1.76, "mean_of_the_atoms_that_hold_it": {"Ge": 0.06, "O": -1.63}}, "the_slab's_gap_on_these_k_points_eV": 1.84}, "frozen_removal_energy": {"about": "The energy to take the kicked atoms far away with every atom frozen, theirs and the slab's, as single points on the r²SCAN structure. The slab and the free atoms are each neutral, and each the lowest that a few starting spins led to. The other methods start from r²SCAN's electronic states, and only rVV10 has long-range dispersion. Nothing relaxes, so it's more than a desorption energy.", "eV": {"r²SCAN": 10.91, "r²SCAN+rVV10": 11.06, "PBEsol": 10.57, "RPBE": 9.42, "HSE06": 11.23}, "the_methods": "agree that it costs energy", "spread_eV": 1.81, "spread_%_of_r²SCAN's": 16.6, "moments_in_r²SCAN_μB": {"free SiH": 1, "the slab that is left": 1.0}}, "trials_in_r²SCAN": [{"kick_eV": 14.77, "outcome": "the Si turned back", "after_fs": 94, "steps_calculated": 92, "highest_rise_of_the_group's_centre_Å": 3.27, "gained_by_changes_of_spin_state_eV": 0.03, "drift_of_the_total_energy_%_of_the_kick": 0.8}, {"kick_eV": 15.58, "outcome": "SiH leaves", "after_fs": 109, "steps_calculated": 100, "highest_rise_of_the_group's_centre_Å": 4.47, "kinetic_energy_along_the_normal_eV": 0.59, "binding_that_remains_eV": 0.14, "spare_eV": 0.41, "gained_by_changes_of_spin_state_eV": 0.02, "drift_of_the_total_energy_%_of_the_kick": 0.5}], "the_slowest_flight_that_left": {"about": "In r²SCAN, after the kick of 15.58 eV. The rise, the kinetic energy and the pull are along the normal, for the centre of mass of the kicked atoms with any ligands that hung on them, less any that have broken away. Their moment is that within the PAW spheres, which hold only part of it.", "columns": ["fs", "rise_Å", "kinetic_energy_eV", "the_cell's_potential_energy_eV", "pull_back_eV_per_Å", "moment_μB"], "rows": [[5.35, 0.53, 13.46, 2.07, 6.78, 0.0], [11.46, 1.06, 9.44, 5.53, 7.53, 0.0], [17.97, 1.53, 6.37, 7.64, 5.52, 0.0], [26.84, 2.04, 4.11, 8.66, 3.63, 0.01], [37.93, 2.56, 2.62, 10.11, 2.01, 0.01], [49.78, 3.01, 1.86, 10.66, 1.66, 0.14], [66.25, 3.52, 1.07, 10.89, 1.21, 0.17], [86.55, 4.0, 0.74, 11.83, 0.36, 0.23]], "hardest_pull_eV_per_Å": 7.81, "at_a_rise_of_Å": 0.85, "as_SiH_comes_clear": {"angle_from_the_normal_deg": 56, "kinetic_energy_of_its_sideways_motion_eV": 1.29, "kinetic_energy_of_its_rotation_and_vibration_eV": 0.15, "kinetic_energy_of_the_slab_eV": 2.87, "largest_move_of_an_atom_of_the_slab_Å": 1.19}}, "tests_of_the_method": {"The frozen removal energy in r²SCAN on a Γ-centred 3×3 mesh": {"eV": 10.88, "difference_eV": -0.03, "difference_%": -0.2}}, "structure": {"about": "In Å, with atoms counted from 0.", "cell": [[11.067, 0.0, 0.0], [0.0, 11.067, 0.0], [0.0, 0.0, 25.4]], "symbols": ["Si", "Si", "Ge", "Si", "Ge", "Si", "Ge", "Ge", "Ge", "Si", "Ge", "Si", "Si", "Si", "Ge", "Ge", "H", "H", "H", "H", "H", "H", "H", "H", "H", "H", "H", "H", "H", "H", "H", "H", "Si", "Ge", "Ge", "Si", "Ge", "Si", "Si", "Ge", "Si", "Ge", "Si", "Ge", "Si", "Ge", "Ge", "Si", "Ge", "Si", "Si", "Ge", "Si", "Ge", "Ge", "Si", "Ge", "Si", "Si", "Ge", "Ge", "Ge", "Si", "Si", "Si", "Ge", "Si", "Ge", "Si", "Ge", "Si", "Ge", "H", "H", "H", "H", "H", "H", "H", "H", "O", "O", "O", "O"], "positions": [[8.3, 5.533, 2.959], [0.0, 8.3, 2.959], [8.3, 0.0, 2.959], [0.0, 2.767, 2.959], [2.767, 5.533, 2.959], [5.533, 8.3, 2.959], [2.767, 0.0, 2.959], [5.533, 2.767, 2.959], [9.683, 4.15, 4.343], [1.383, 6.917, 4.343], [9.683, 9.683, 4.343], [1.383, 1.383, 4.343], [4.15, 4.15, 4.343], [6.917, 6.917, 4.343], [4.15, 9.683, 4.343], [6.917, 1.383, 4.343], [7.483, 4.721, 2.046], [9.133, 6.326, 2.044], [0.831, 9.102, 2.049], [10.237, 7.505, 2.044], [7.467, 10.225, 2.018], [9.121, 0.841, 2.006], [10.257, 1.954, 2.036], [0.807, 3.582, 2.037], [3.584, 6.371, 2.0], [1.93, 4.685, 2.029], [6.342, 9.119, 2.042], [4.724, 7.488, 2.036], [1.928, 10.234, 2.017], [3.598, 0.842, 2.015], [6.372, 3.599, 2.017], [4.704, 1.916, 2.021], [0.045, 5.521, 5.703], [2.772, 8.247, 5.734], [11.088, 0.045, 5.782], [2.714, 2.801, 5.695], [5.522, 5.532, 5.712], [8.256, 8.314, 5.677], [5.529, 11.059, 5.722], [8.364, 2.729, 5.805], [1.345, 4.137, 7.147], [4.155, 6.899, 7.249], [1.418, 9.655, 7.044], [4.082, 1.359, 7.042], [6.922, 4.156, 7.027], [9.665, 6.926, 6.985], [6.899, 9.676, 7.153], [9.777, 1.41, 7.291], [2.701, 5.474, 8.653], [5.54, 8.314, 8.641], [2.838, 10.886, 8.403], [5.558, 2.762, 8.359], [8.151, 5.65, 8.287], [11.075, 8.323, 8.394], [8.352, 11.059, 8.607], [-0.115, 2.995, 8.659], [4.294, 4.102, 9.927], [6.911, 6.85, 9.833], [4.169, 9.728, 9.919], [6.901, 1.456, 9.916], [9.453, 4.422, 9.775], [1.276, 6.98, 9.988], [9.643, 9.502, 9.871], [1.655, 1.54, 10.725], [6.044, 5.123, 11.113], [8.675, 7.752, 11.116], [5.175, 0.414, 11.154], [7.755, 3.383, 11.162], [10.446, 6.086, 11.147], [2.461, 8.694, 11.283], [0.721, 10.217, 12.049], [3.703, 2.32, 11.445], [8.248, 8.237, 12.517], [5.615, -0.072, 12.493], [8.249, 3.059, 12.587], [10.74, 5.596, 12.522], [3.118, 8.036, 12.52], [0.284, 9.84, 13.41], [3.638, 2.776, 12.913], [5.651, 5.55, 12.485], [-0.544, 10.248, 11.032], [1.786, 0.532, 9.454], [1.153, 11.796, 12.054], [0.604, 2.613, 10.118]], "held_atoms": [0, 1, 2, 3, 4, 5, 6, 7, 8, 9, 10, 11, 12, 13, 14, 15, 16, 17, 18, 19, 20, 21, 22, 23, 24, 25, 26, 27, 28, 29, 30, 31], "kicked_atoms": [70, 77], "direction_of_the_kick": [0, 0, 1], "moves_of_over_0.2_Å_by_the_end_of_the_trial_at_15.58_eV": {"Si 40": [0.02, -0.17, 0.3], "Si 47": [0.08, -0.01, 0.19], "Si 50": [-0.09, -0.08, 0.35], "Ge 53": [-0.11, 0.16, 0.11], "Ge 54": [0.17, -0.08, 0.18], "Si 55": [-0.02, -0.4, 0.56], "Si 62": [0.29, 0.14, 0.35], "Si 63": [-0.51, -0.74, 0.63], "Si 70": [0.57, 2.45, 4.52], "Ge 71": [-0.32, -0.18, 0.13], "H 72": [-0.07, -0.16, 0.1], "H 76": [-0.81, 0.83, 0.23], "H 77": [-0.39, 3.44, 2.95], "O 80": [0.45, 0.22, 0.07], "O 81": [0.12, -0.55, 0.68], "O 82": [0.5, 0.24, 0.85], "O 83": [-0.56, -0.77, 0.54]}}, "run_times": ["r²SCAN relaxation in VASP (84 atoms): 670 s on 32 vCPUs (AMD EPYC).", "single point in VASP (r²SCAN), 5 runs (82 to 84 atoms): 97 to 1,199 s each on 32 vCPUs (AMD EPYC, Intel Xeon).", "single points of a free atom or molecule in VASP, in several spin states (r²SCAN), 2 runs (2 atoms): 37 to 45 s each on 16 vCPUs (AMD EPYC).", "a leg of a r²SCAN trajectory in VASP, 7 runs (84 atoms): 545 to 4,767 s each on 32 vCPUs (AMD EPYC, Intel Xeon).", "single points in VASP (r²SCAN, r²SCAN+rVV10, PBEsol, RPBE), 2 runs (82 to 84 atoms): 255 to 912 s each on 32 vCPUs (AMD EPYC).", "single points of a free atom or molecule in VASP, in several spin states (r²SCAN, r²SCAN+rVV10, PBEsol, RPBE) (2 atoms): 47 s on 16 vCPUs (AMD EPYC).", "r²SCAN single point in VASP, with Bader's charges by critic2 (84 atoms): 148 s on 32 vCPUs (AMD EPYC).", "single points in VASP (r²SCAN, HSE06), 2 runs (82 to 84 atoms): 1,389 to 4,104 s each on 32 vCPUs (AMD EPYC, Intel Xeon).", "single points of a free atom or molecule in VASP, in several spin states (r²SCAN, HSE06) (2 atoms): 72 s on 16 vCPUs (AMD EPYC)."]}